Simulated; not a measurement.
{"formula": "Ca5Mg3", "space_group": "Cmmm", "property": "Bader charges", "method": {"name": "r²SCAN, with Bader's analysis of the density", "program": "our DFT code", "known_error": "In our tests on over 100 crystals, our DFT code's and VASP's mean charges of an element differed by 0.01 e in the median, and by about 0.3 e at most, in perchlorates, where our DFT code's match a calculation with all the electrons."}, "notes": ["Sites are numbered by element in the order of the structure's list, and are given only where an element's atoms differ by 0.05 e or more.", "A Bader charge is not an oxidation state: in a salt it's usually smaller, and in an alloy it also counts how the atoms share the space.", "Our own script averages the atoms' charges, and gives any maximum of the density on a bond between two like atoms of a non-metal or metalloid to those atoms.", "Electrons between the atoms, as in an electride, count as an atom's unless the density has a maximum there."], "caution": "The crystal's structure or ground state is in some doubt; see the notes after the results.", "structure": {"cell": {"a": 8.363, "b": 11.462, "c": 5.696}, "sites": [["Ca", "2a", 0, 0, 0], ["Ca", "4e", 0.25, 0.25, 0], ["Ca", "4h", 0.2728, 0, 0.5], ["Mg", "2b", 0.5, 0, 0], ["Mg", "4j", 0, 0.2362, 0.5]], "relaxed_in": "r²SCAN", "starting_structure": "a calculated one from the Alexandria database"}, "values": {"mean_charges_e": {"Ca": 1.1, "Mg": -1.83}, "charges_of_unlike_sites_e": {"Ca1": 0.88, "Ca2": 1.15, "Ca3": 1.16, "Mg1": -1.96, "Mg2": -1.77}, "mean_basin_volumes_Å3": {"Ca": 20.5, "Mg": 56.8}}, "ground_state": {"method": "r²SCAN", "program": "our DFT code", "energy_above_hull_meV_per_atom": 48, "magnetic_order": "none"}, "notes_on_the_results": {"notes": ["The remaining notes are on the crystal's structure and ground state.", "Another structure of this formula, one from Alexandria in space group P4/mmm, lies 30 meV per atom below the crystal."]}, "run_times": {"this_property": ["Our DFT code, r²SCAN single point with Bader charges (8 atoms, 360 k-points): 32 s on 4 vCPUs (Intel Xeon)."]}}